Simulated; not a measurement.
{"formula": "Sn3N4", "space_group": "Fd-3m", "property": "relaxed structure and ground state", "method": {"name": "HSEsol", "program": "dft", "in_general": "The crystal is relaxed with density functional theory in a plane-wave PAW code, using HSEsol, a hybrid of PBEsol with a quarter of exact exchange at short range, with spin. DFT starts from a learned potential's guess (PET-MAD or PET-OMat) where that lies near the starting structure, and from the starting structure too where the guess goes far. A few collinear magnetic orders are tried wherever a moment survives, and the relaxation keeps the starting symmetry unless such an order lowers it. All this is at 0 K, for perfectly ordered crystals, without zero-point energy, spin–orbit coupling, a Hubbard U or long-range dispersion forces. Here r²SCAN relaxes each crystal first and searches its magnetic orders. HSEsol then relaxes it again on a coarser k-mesh, and its energy is corrected to the usual mesh by the change that r²SCAN shows between the two. In HSE06, where we tested it, that leaves an error of about 2 meV per atom in an insulator, and up to 20 in a metal. Where both functionals give a crystal no moments and a gap of over 0.15 eV, and r²SCAN shows that the coarser mesh displaces its structure, that is corrected in the same way.", "caveats": ["HSEsol keeps HSE06's screening length, which HSE06's authors chose partly by its agreement with 13 solids' measured band gaps, and this crystal may have been among them."]}, "structure": {"origin_choice": 2, "cell": {"a": 8.944}, "sites": [["Sn", "8a", 0.125, 0.125, 0.125], ["Sn", "16d", 0.5, 0.5, 0.5], ["N", "32e", 0.2588, 0.2588, 0.2588]], "relaxed_in": "HSEsol", "starting_structure": "a calculated one from the Materials Project", "before_relaxation": {"space_group": "Fd-3m", "origin_choice": 2, "cell": {"a": 9.048}, "sites": [["Sn", "8a", 0.125, 0.125, 0.125], ["Sn", "16d", 0.5, 0.5, 0.5], ["N", "32e", 0.259, 0.259, 0.259]]}}, "values": {"volume_Å3_per_atom": 12.78, "density_g_per_cm3": 7.65, "formation_energy_eV_per_atom": 0.106, "band_gap_eV": 1.91, "least_direct_gap_eV": 1.91, "magnetic_order": "none"}, "notes_on_the_results": {"notes": ["Relaxed Sn₃N₄: space group Fd-3m, 14 atoms in the primitive cell, 12.78 Å³ per atom, 7.65 g/cm³", "Neighbours: Sn1 has 4 N at 2.07 Å [SnN₄ tetrahedron]. Sn2 has 6 N at 2.16 Å [SnN₆ octahedron, angles 86 to 94°]. N has 4 Sn (1 at 2.07 and 3 at 2.16 Å). The shortest Sn–Sn distance is 3.16 Å.", "Formation energy: 0.106 eV per atom, from grey Sn (space group Fd-3m) and N₂ molecules.", "Magnetism: no moments.", "r²SCAN had relaxed the crystal to 13.18 Å³ per atom.", "Band gap (HSEsol): 1.91 eV, direct, at Γ. The valence bands are as high at a point near k = (0.56, 0.56, 0), to within 0.01 eV. On this structure r²SCAN's gap is 1.22 eV, and direct. Here k is in the reciprocal axes of the conventional cell."]}, "run_times": {"this_calculation": ["r²SCAN single point, 4 runs (14 atoms): from 3 s (4×4×4 k-mesh) to 9 s (6×6×6 k-mesh) on 4 vCPUs (AMD EPYC), summing to 23 s.", "r²SCAN relaxation (14 atoms, 5×5×5 k-mesh, 2 steps): 5 s on 4 vCPUs (AMD EPYC).", "HSEsol relaxation (14 atoms, 4×4×4 k-mesh, 4 steps): 64 s on 16 vCPUs (Intel Xeon).", "r²SCAN single point with band energies, 2 runs (14 atoms, 4×4×4 k-mesh): 4 s (bands at 9 k-points) and 5 s (bands at 32 k-points) on 4 vCPUs (AMD EPYC).", "HSEsol single point with band energies (14 atoms, 5×5×5 k-mesh, bands at 1 k-point): 36 s on 16 vCPUs (Intel Xeon).", "Together these used 29 vCPU-minutes."]}}